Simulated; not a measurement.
{"formula": "PdCrO4", "space_group": "Cmcm", "property": "effective masses", "method": {"name": "r²SCAN without spin–orbit coupling or phonons, as the bare bands' conductivity masses, averaged over each edge's carriers at 300 K", "program": "The DFT code and BoltzTraP2 26.3.1", "known_error": "We have no test on magnets, whose masses depend strongly on the functional."}, "notes": ["A carrier's mass is the harmonic mean over directions.", "The distance to the next band is the least at one k-point, among the states within 0.1 eV of the edge.", "The masses are averaged over magnetic domains.", "The moments are held in their order, which a real crystal may have lost at 300 K. Another order, even of nearly the same energy, can halve or double a heavy mass.", "The remaining notes are on the crystal's structure and ground state.", "r²SCAN can choose the wrong magnetic order, or give one to a crystal that really has none."], "caution": "Some of these results are doubtful; see the notes after them.", "structure": {"cell": {"a": 5.599, "b": 8.401, "c": 6.603}, "sites": [["Pd", "4a", 0, 0, 0], ["Cr", "4c", 0, 0.3565, 0.25], ["O", "8f", 0, 0.2464, 0.0481], ["O", "8g", 0.2502, 0.4703, 0.25]], "relaxed_in": "r²SCAN", "starting_structure": "a calculated one from the Open Quantum Materials Database"}, "values": {"electron_mass_mₑ": 2.7, "electron_masses_by_direction_mₑ": {"along c": 1.6, "along b": 3.3, "along a": 4.5}, "electron_density_of_states_mass_mₑ": 4.6, "effective_density_of_conduction_states_at_300_K_per_cm3": 2.5e+20, "distance_to_the_next_conduction_band_of_its_spin_eV": 0.0, "hole_mass_mₑ": 2.3, "hole_masses_by_direction_mₑ": {"along b": 1.3, "along a": 2.3, "along c": 8.1}, "hole_density_of_states_mass_mₑ": 2.8, "effective_density_of_valence_states_at_300_K_per_cm3": 1.2e+20, "distance_to_the_next_valence_band_of_its_spin_eV": 0.01}, "ground_state": {"method": "r²SCAN", "program": "dft", "energy_above_hull_meV_per_atom": 22, "magnetic_order": "antiferromagnetic"}, "notes_on_the_results": {"notes": ["Two bands of one spin meet at the conduction bottom, to within 5 meV.", "The gap of these bands, 0.72 eV, is well under HSE06's, 1.87, so their edges may be other states than the real ones, or have other shapes.", "The magnetic cell is twice as large as the crystal's primitive cell. That folds the bands, so the next band can be the same one, brought from another wavevector.", "The remaining notes are on the crystal's structure and ground state.", "In its magnetic order, a distortion shifts atoms by up to 0.02 Å, which is averaged out in the structure that is given.", "Without a U, the gap in r²SCAN of a compound with moments on an open d shell can be several times too narrow."]}, "run_times": {"this_property": ["r²SCAN single point with band energies, 6 runs (24 atoms, 144 k-points, spin-polarised): from 43 s (bands at 63 k-points) to 3.9 min (bands at 320 k-points) on 16 vCPUs (Intel Xeon), summing to 11 min.", "BoltzTraP2, band interpolation and Boltzmann transport (24 atoms, 16 bands, 596 irreducible k-points): 41 s on 4 vCPUs (AMD EPYC).", "Together these used 3.0 vCPU-hours."]}}